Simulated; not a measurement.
{"formula": "La5Ni5Cu2", "space_group": "C2/m", "property": "orbital make-up of the electronic states", "method": {"name": "r²SCAN, with Löwdin's projections of the states", "program": "our DFT code", "known_error": "In our tests on 61 crystals, our DFT code and VASP agreed within 0.05 eV on a centre and 1 point on a share nine times in ten, but another choice of orbitals often changes a share by 10 to 60% of itself, and typically moves a centre by 0.1 eV, or by 0.3 for an early metal's d and 0.7 for a metal's p."}, "notes": ["Our DFT code projects the states on free atoms' orbitals, made orthogonal by Löwdin's method, and our own script averages over energy, so counts and shares are approximate.", "A shell's centre is the mean energy of the middle 80% of its filled states, over all its element's atoms, and its marks are the means around their 10% and 90% points. Its count includes its share of the bonds, so a formally empty shell has one too.", "Energies are from the Fermi level, and states are counted down to −12 eV, or −17 for La 5d. A shell may have gaps between its marks, so its centre is a mean and needn't be a level. Weight in a distant band can pull a mark far out, and the centre too.", "Densities of states are of both spins, and are converged to about 5%, except beside narrow peaks and in dips. Those at the Fermi level are averaged over about 0.1 eV, so beside a steep edge they take in its tail.", "The rest of the states lies in shells that aren't named, such as most elements' outer s, or in no orbital, as between the atoms. Most metals' empty p shells aren't projected on, so their neighbours' counts and shares take in part of that weight.", "The d shell of La is wide enough to take in part of the neighbours' states, so its weight in the filled states and at the Fermi level can be too high.", "The f shell of La is empty in the free atom, so its count is mixed in from other states, and its weight in the filled states and at the Fermi level depends much on the projection."], "structure": {"cell": {"a": 14.595, "b": 3.883, "c": 11.241, "beta": 127.42}, "sites": [["La", "2a", 0, 0, 0], ["La", "4i", 0.1007, 0, 0.4207], ["La", "4i", 0.1911, 0, 0.8225], ["Ni", "2d", 0, 0.5, 0.5], ["Ni", "4i", 0.2815, 0, 0.3387], ["Ni", "4i", 0.4411, 0, 0.1407], ["Cu", "4i", 0.3473, 0, 0.7356]], "relaxed_in": "r²SCAN", "starting_structure": "a calculated one from the Alexandria database"}, "values": {"filled_shells": {"La 5d": {"electrons_per_atom": 2.4, "centre_eV": -2.15, "lower_mark_eV": -4.0, "upper_mark_eV": -0.3}, "La 4f": {"electrons_per_atom": 0.2, "centre_eV": -1.6, "lower_mark_eV": -3.2, "upper_mark_eV": -0.3}, "Ni 3d": {"electrons_per_atom": 8.9, "centre_eV": -1.73, "lower_mark_eV": -2.6, "upper_mark_eV": -1.0}, "Cu 3d": {"electrons_per_atom": 9.7, "centre_eV": -3.32, "lower_mark_eV": -3.7, "upper_mark_eV": -2.1}}, "states_at_the_fermi_level_per_eV_per_atom": 0.7, "mean_states_per_eV_per_atom_in_ranges_from_the_fermi_level": {"−1.5 to 0 eV": 1.13, "−0.3 to 0 eV": 0.67, "0 to 0.3 eV": 0.7, "0 to 1.5 eV": 0.91}, "shares_at_the_fermi_level_percent": {"La 5d": 48, "Ni 3d": 22, "La 4f": 5, "Cu 3d": 2, "the rest": 22}, "states_at_the_fermi_level_per_eV_per_atom_of_its_element": {"La 5d": 0.81, "La 4f": 0.086, "Ni 3d": 0.38, "Cu 3d": 0.099}}, "ground_state": {"method": "r²SCAN", "program": "our DFT code", "energy_above_hull_meV_per_atom": 44, "magnetic_order": "none"}, "notes_on_the_results": {"notes": ["Within 1.5 eV of the Fermi level the density of states, per eV and atom and averaged over about 0.1 eV, is highest (3.57) at the lower end of that range. Within 1.5 eV of the Fermi level it is lowest (0.49) at −0.60 eV."]}, "run_times": {"this_property": ["Our DFT code, r²SCAN single point with density of states (12 atoms, 10×10×10 k-mesh, 18×18×18 k-mesh for the density of states): 5.1 min on 16 vCPUs (AMD EPYC)."]}}